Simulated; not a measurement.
{"formula": "CrMnRuSn", "space_group": "F-43m", "property": "plasma frequency and Fermi velocity", "method": {"name": "r²SCAN", "program": "The DFT code and BoltzTraP2 26.3.1", "known_error": "In our tests on 28 metals, its plasma frequencies missed the measured ones by 13% in the median and were mostly too high, most of all in the magnets Fe and FeSn, at 1.7 and 2.6 times the measured."}, "notes": ["BoltzTraP2 interpolated the bands from 120 irreducible k-points. The sums over the Fermi surface are at 300 K, without spin–orbit coupling. The plasma frequency is Drude's, unscreened. All electrons are taken to have one mean free path λ, which isn't calculated. Correlations that make electrons heavier are left out.", "These are the figures of the magnetic order that is given, and can change much with that order.", "The remaining notes are on the crystal's structure and ground state.", "r²SCAN can give a metal moments that are too large, or that the real one lacks, and can choose the wrong order."], "structure": {"cell": {"a": 6.272}, "sites": [["Cr", "4a", 0, 0, 0], ["Mn", "4c", 0.25, 0.25, 0.25], ["Ru", "4b", 0.5, 0.5, 0.5], ["Sn", "4d", 0.75, 0.75, 0.75]], "relaxed_in": "r²SCAN", "starting_structure": "a calculated one from the Alexandria database"}, "values": {"plasma_frequency_eV": 4.0, "rms_fermi_velocity_1e5_m_per_s": 4.96, "resistivity_times_mean_free_path_1e-16_ohm_m2": 15.9, "spin_polarisation_of_current_percent": 77}, "ground_state": {"method": "r²SCAN", "program": "dft", "energy_above_hull_meV_per_atom": 0, "magnetic_order": "ferrimagnetic"}, "notes_on_the_results": {"notes": ["The mean plasma frequency is 3.76 eV for the majority spin and 1.36 eV for the minority spin, which add in squares. In these sums the two spins have 0.35 and 0.03 states per eV and atom, with root-mean-square velocities of 4.86 and 5.93 × 10⁵ m/s. With one relaxation time, the current's spin polarisation is 77%, in favour of the majority spin."]}, "run_times": {"this_property": ["r²SCAN single point with band energies, 2 runs (4 atoms, 15×15×15 k-mesh, spin-polarised): 27 s (bands at 56 k-points) and 33 s (bands at 120 k-points) on 4 vCPUs (AMD EPYC).", "r²SCAN single point with band energies (4 atoms, 15×15×15 k-mesh, bands at 320 k-points, spin-polarised): 12 s on 16 vCPUs (AMD EPYC).", "BoltzTraP2, band interpolation and Boltzmann transport, 2 runs (4 atoms, 8 bands): 9 s (56 irreducible k-points) and 10 s (120 irreducible k-points) on 4 vCPUs (AMD EPYC).", "Together these used 8.5 vCPU-minutes."]}}